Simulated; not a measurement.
{"reaction": "Cu(acac)(thf) → Cu(acac) + THF", "what": "Loss of thf from (acetylacetonato)(tetrahydrofuran)copper as a neutral molecule, in the gas", "ligands": {"acac": "acetylacetonato", "thf": "tetrahydrofuran"}, "about": "Each species is calculated as one uncharged molecule in vacuum, in its lowest form found, whatever its form in a real solid, liquid or vapour. Molecules are chosen to fill series, and some have never been made.", "series": ["Loss of L from Cu(acac)L as a neutral molecule, in the gas", "Loss of thf from Cu(thf)Z as a neutral molecule, in the gas"], "method": {"program": "The DFT code, in Gaussian basis sets, with all electrons and scalar relativity (X2C).", "structures": "Shapes, conformers and spins were searched with the learned potential OrbMol-v2. The lowest few of each spin were then relaxed in PBE0-D3(BJ), which also gave the harmonic vibrations. That used x2c-TZVPPall on C and H, and the energies' basis on other atoms.", "energies": "Single points on those structures, each with a search for lower electronic states, in x2c-TZVPPall (quadruple zeta from K on) with added diffuse functions, and with no counterpoise correction. Open shells are unrestricted, and so is a singlet where that lowers it. Each species has the spin that is lowest in ωB97M-V, which is the main method. ωB97M(2) is a double hybrid. Its second-order term can fail badly for a partly filled d shell, above all in the first row.", "CCSD(T)": "On restricted Hartree–Fock orbitals, in x2c-TZVPPall, plus MP2's change on going to x2c-QZVPPall with added diffuse functions. Hf to Hg instead have cc-pwCVTZ-PP and cc-pwCVQZ-PP, with core potentials. The valence is correlated, with any shells just under it, and the rest is frozen. It isn't extrapolated to a complete basis.", "thermal_terms": "An ideal gas at 1 bar, of rigid rotors with PBE0-D3(BJ)'s unscaled harmonic vibrations. The entropy of modes under about 100 cm⁻¹ is damped by Grimme's formula. Only one conformer counts, so entropies and free energies of floppy molecules are rough. All the methods share these terms, and the spin–orbit shift.", "charges_and_bond_orders": "Intrinsic charges and spin populations come from the DFT code's own form of intrinsic atomic orbitals, and bond orders are Wiberg–Mayer indices in similar orbitals.", "spin_orbit_coupling": "Only degenerate radicals' first-order lowering is counted, from their PBE0 orbitals, or for a free atom from the DFT code's built-in PBE atom."}, "check_against_measurements": "On 25 measured binding enthalpies of neutral ligands (mostly CO on transition metals, and amines and ethers on group 13), ωB97M-V is off by a mean of 13 kJ/mol (12%), and misses the marks that were set beforehand. Its changes between like molecules are 52% off, and 23 of the 27 clear ones have the right sign. The other methods' mean errors are PBE0-D3(BJ) 14% (a miss), r²SCAN-D4 17% (a miss), ωB97M(2) 27% (a miss), CCSD(T) 9.9% on 18. CCSD(T)'s leaves out 2 cases with a free Cu atom or opposed spins, withheld by a rule made after this check showed that such values can be far off.", "check_of_the_search": "Of 139 random reactions that were searched again, with 2.5 times the effort and other random starts, 0 of 263 species and 2 of 32 saddles came out over 4 kJ/mol lower. The largest fall in a barrier was 41 kJ/mol (13%). The reaction enthalpies moved by a mean of 0.1 kJ/mol (0.04%). That leaves out 1 whose repeat hadn't ended.", "products_less_reactants": {"enthalpy_at_298_K_kJ_per_mol": {"ωB97M-V": 81.3, "PBE0-D3(BJ)": 79.3, "r²SCAN-D4": 90.7, "ωB97M(2)": 90.6, "CCSD(T)": 92.7}, "agreement": "The 5 values agree on its sign. They span 13 kJ/mol, or 16% of ωB97M-V's.", "its_parts_kJ_per_mol": {"ωB97M-V electronic energy": 87.9, "spin–orbit shift": 0.0, "PBE0-D3(BJ) zero-point energy": -4.4, "heating to 298 K": -2.2}, "PBE0-D3(BJ)_entropy_at_298_K_J_per_mol_K": 153, "ωB97M-V_Gibbs_energy_at_1_bar_kJ_per_mol": {"298 K": 36, "500 K": 2, "700 K": -31}, "D3(BJ)_dispersion's_part_of_PBE0's_value_kJ_per_mol": 11.2}, "the_broken_bond_in_PBE0-D3(BJ)": {"ligand": "thf", "distances_Å": {"Cu–O": 1.939}, "bond_order": 0.22, "relaxed_force_constant_N_per_m": 111, "ligand's_intrinsic_charge_e": 0.1, "ligand's_Bader_charge_e": 0.07, "electronic_energy_to_part_the_unrelaxed_fragments_kJ_per_mol": 111, "their_relaxation_afterwards_kJ_per_mol": {"the rest": -23, "the ligand": -2}}, "ceilings_on_the_rate": {"method": "A rough ceiling, as no path was searched: the equilibrium constant, times the rate at which the two products would rejoin if every collision of hard spheres 5 Å across did so, and at most kT/h. A barrier to rejoining, a change of spin or the need to line up makes the real rate lower, perhaps by powers of ten. It's the forward rate alone, in the high-pressure limit, so a small molecule at a reactor's pressure can be far slower, and a surface far faster. The rates aren't checked against measurements, and an error of 10 kJ/mol changes one 8-fold at 300 °C. The methods share their entropies, whose error can be tenfold too, and isn't in the spread.", "200 °C": {"log10_of_the_rate_per_s": {"ωB97M-V": 9.0, "PBE0-D3(BJ)": 9.2, "r²SCAN-D4": 8.0, "ωB97M(2)": 8.0, "CCSD(T)": 7.7}, "spread_across_methods_in_powers_of_ten": 1.5, "in_ωB97M-V": {"set_by": "the products' parting", "ΔH_kJ_per_mol": 78, "log10_of_the_prefactor_of_exp(−ΔH/RT)_per_s": 17.6}}, "300 °C": {"log10_of_the_rate_per_s": {"ωB97M-V": 10.6, "PBE0-D3(BJ)": 10.8, "r²SCAN-D4": 9.7, "ωB97M(2)": 9.7, "CCSD(T)": 9.5}, "spread_across_methods_in_powers_of_ten": 1.2, "in_ωB97M-V": {"set_by": "the products' parting", "ΔH_kJ_per_mol": 77, "log10_of_the_prefactor_of_exp(−ΔH/RT)_per_s": 17.6}}, "400 °C": {"log10_of_the_rate_per_s": {"ωB97M-V": 11.7, "PBE0-D3(BJ)": 11.8, "r²SCAN-D4": 11.0, "ωB97M(2)": 11.0, "CCSD(T)": 10.8}, "spread_across_methods_in_powers_of_ten": 1.0, "in_ωB97M-V": {"set_by": "the products' parting", "ΔH_kJ_per_mol": 75, "log10_of_the_prefactor_of_exp(−ΔH/RT)_per_s": 17.5}}}, "species": [{"species": "Cu(acac)(thf)", "name": "(acetylacetonato)(tetrahydrofuran)copper", "formula": "C9H15CuO3", "spin": "singlet", "starts_relaxed": {"by the learned potential": 48, "by DFT, until clearly higher": 3}, "in_PBE0-D3(BJ)": {"bonds_to_the_centre": [{"ligand": "acac", "count": 1, "binds": "by 2 of its 2 possible donor atoms", "distances_Å": {"Cu–O": [1.866, 2.091]}, "sum_of_those_bonds'_orders": 0.46, "ligand's_intrinsic_charge_e": -0.77}, {"ligand": "thf", "count": 1, "distances_Å": {"Cu–O": 1.939}, "bond_order": 0.22, "relaxed_force_constant_N_per_m": 111, "ligand's_intrinsic_charge_e": 0.1}], "angles_degrees": {"O–Cu–O": [98, 101, 162]}, "centre's_charge_e": {"intrinsic": 0.67, "Bader": 0.69}, "dipole_moment_D": 4.36, "highest_filled_level_eV": -4.86, "orbital_gap_eV": 4.44, "zero_point_energy_kJ_per_mol": 607.2, "entropy_at_298_K_J_per_mol_K": 534, "strongest_harmonic_infrared_bands_[cm⁻¹,km/mol]": [[926, 81], [1454, 184], [1518, 278], [1562, 410], [1657, 521]], "atoms_Å": "Cu 0.000 0.000 0.000; C 0.652 -1.767 -3.674; C 0.421 -1.634 -2.194; O 0.300 -0.437 -1.789; C 0.362 -2.799 -1.425; C 0.161 -2.901 -0.033; C 0.136 -4.283 0.571; O -0.001 -1.946 0.764; H 0.744 -2.803 -3.994; H 1.559 -1.223 -3.944; H -0.175 -1.295 -4.208; H 0.487 -3.730 -1.961; H -0.817 -4.429 1.083; H 0.921 -4.354 1.327; H 0.273 -5.073 -0.165; C -1.466 2.429 3.124; C -1.512 0.997 3.644; C -0.368 0.353 2.894; O -0.350 1.017 1.613; C -1.129 2.225 1.659; H -2.404 2.968 3.256; H -0.676 2.991 3.626; H -1.389 0.928 4.725; H -2.458 0.521 3.375; H -0.476 -0.714 2.709; H 0.593 0.540 3.383; H -0.532 3.028 1.225; H -2.025 2.081 1.052"}}, {"species": "Cu(acac)", "name": "(acetylacetonato)copper", "formula": "C5H7CuO2", "spin": "singlet", "spins_tried": ["singlet", "triplet"], "starts_relaxed": {"by the learned potential": 30, "by DFT, until clearly higher": 2}, "in_PBE0-D3(BJ)": {"bonds_to_the_centre": [{"ligand": "acac", "count": 1, "binds": "by 2 of its 2 possible donor atoms", "distances_Å": {"Cu–O": [1.877, 1.877]}, "sum_of_those_bonds'_orders": 0.59, "ligand's_intrinsic_charge_e": -0.72}], "angles_degrees": {"O–Cu–O": [115]}, "centre's_charge_e": {"intrinsic": 0.71, "Bader": 0.69}, "dipole_moment_D": 0.89, "highest_filled_level_eV": -5.9, "orbital_gap_eV": 4.65, "zero_point_energy_kJ_per_mol": 295.5, "entropy_at_298_K_J_per_mol_K": 389, "strongest_harmonic_infrared_bands_[cm⁻¹,km/mol]": [[1438, 440], [1470, 78], [1496, 187], [1552, 335], [1607, 384]], "atoms_Å": "Cu 0.000 0.000 0.000; C -3.545 -0.303 1.868; C -2.378 0.107 1.014; O -1.358 -0.647 1.123; C -2.526 1.251 0.203; C -1.638 1.881 -0.692; C -2.121 3.107 -1.413; O -0.445 1.539 -0.979; H -4.401 0.359 1.760; H -3.230 -0.323 2.913; H -3.837 -1.321 1.603; H -3.492 1.729 0.281; H -1.451 3.939 -1.186; H -3.139 3.381 -1.148; H -2.060 2.933 -2.489"}}, {"species": "THF", "name": "tetrahydrofuran", "formula": "C4H8O", "smiles": "C1CCOC1", "spin": "singlet"}], "run_times": ["search over shapes, conformers and spins, with the learned potential OrbMol-v2, 3 runs (13 to 28 atoms): 16 to 172 s each on 4 vCPUs (AMD EPYC).", "PBE0-D3(BJ) relaxations and vibrations, in the DFT code (28 atoms): 622 s on 16 vCPUs (AMD EPYC).", "single points in four functionals, with PBE0's charges and bond orders, in the DFT code (28 atoms): 181 s on 16 vCPUs (AMD EPYC).", "PBE0-D3(BJ) relaxations and vibrations, in the DFT code (15 atoms): 197 s on 8 vCPUs (AMD EPYC).", "single points in four functionals, with PBE0's charges and bond orders, in the DFT code (15 atoms): 237 s on 8 vCPUs (AMD EPYC).", "PBE0-D3(BJ) relaxations and vibrations, in the DFT code (13 atoms): 22 s on 4 vCPUs (AMD EPYC).", "single points in four functionals, with PBE0's charges and bond orders, in the DFT code (13 atoms): 46 s on 4 vCPUs (AMD EPYC).", "CCSD(T) in a triple-zeta basis, and MP2 in a quadruple-zeta one, in the DFT code (28 atoms): 51 s on one H200.", "CCSD(T) in a triple-zeta basis, and MP2 in a quadruple-zeta one, in the DFT code, 2 runs (13 to 15 atoms): 18 to 225 s each on 16 vCPUs (AMD EPYC).", "PBE0-D3(BJ) single points of the two unrelaxed fragments, in the DFT code (15 atoms): 27 s on 8 vCPUs (AMD EPYC)."]}